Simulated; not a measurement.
{"formula": "MgTaOsAl", "space_group": "F-43m", "property": "effective masses", "method": {"name": "r²SCAN without spin–orbit coupling or phonons, as the bare bands' conductivity masses, averaged over each edge's carriers at 300 K", "program": "The DFT code and BoltzTraP2 26.3.1", "known_error": "We have no test on the edges of a gap that may lie between d levels, whose masses depend strongly on the functional."}, "notes": ["The distance to the next band is the least at one k-point, among the states within 0.1 eV of the edge.", "Spin–orbit coupling on its heavy atoms can change the masses markedly.", "Spin–orbit coupling splits a degenerate valence top, and in our tests on nine cubic crystals made the holes' density-of-states mass 1.8 times lighter.", "The remaining notes are on the crystal's structure and ground state.", "In an intermetallic compound, boride, carbide or silicide of a transition metal, the gap in r²SCAN can be too wide as well as too narrow."], "structure": {"cell": {"a": 6.279}, "sites": [["Mg", "4a", 0, 0, 0], ["Ta", "4c", 0.25, 0.25, 0.25], ["Os", "4b", 0.5, 0.5, 0.5], ["Al", "4d", 0.75, 0.75, 0.75]], "relaxed_in": "r²SCAN", "starting_structure": "a calculated one from the Open Quantum Materials Database"}, "values": {"electron_mass_mₑ": 0.4, "electron_density_of_states_mass_mₑ": 0.8, "effective_density_of_conduction_states_at_300_K_per_cm3": 1.8e+19, "conduction_bottom_at": "X", "distance_to_the_next_conduction_band_eV": 1.18, "hole_mass_mₑ": 0.57, "hole_density_of_states_mass_mₑ": 2.5, "effective_density_of_valence_states_at_300_K_per_cm3": 9.7e+19, "valence_top_at": "L", "distance_to_the_next_valence_band_eV": 0.0}, "ground_state": {"method": "r²SCAN", "program": "dft", "energy_above_hull_meV_per_atom": 54, "magnetic_order": "none"}, "notes_on_the_results": {"notes": ["Two bands meet at the valence top, to within 5 meV."]}, "run_times": {"this_property": ["r²SCAN single point with band energies, 6 runs (4 atoms, 7×7×7 k-mesh): from 8 s (bands at 249 k-points) to 20 s (bands at 320 k-points) on 4 vCPUs (Intel Xeon), summing to 79 s.", "BoltzTraP2, band interpolation and Boltzmann transport (4 atoms, 3 bands, 530 irreducible k-points): 33 s on 4 vCPUs (AMD EPYC).", "Together these used 7.5 vCPU-minutes."]}}